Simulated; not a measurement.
{"formula": "KNaAg2Se2", "space_group": "P-3m1", "property": "refractive index and optical absorption", "method": {"name": "r²SCAN+rVV10 by independent particles, moved to HSE06's gap, without excitons, local fields, phonons or spin–orbit coupling", "program": "dft", "known_error": "In our tests on 54 crystals with direct gaps over 1.2 eV, it missed the refractive index measured below the gap by 3% on average, while Abbe numbers were about a quarter too high, and absorption near the edge was often only half the measured."}, "notes": ["The onsets share the error of HSE06's gap. In our tests on 80 compounds of Cu or Ag, HSE06 missed the measured gap by 0.35 eV on average, and was usually too narrow.", "The remaining notes are on the crystal's structure and ground state.", "r²SCAN+rVV10 puts Cu's and Ag's filled d levels too high, so such a compound's gap is typically 0.6 to 1.1 eV too narrow, and can close."], "caution": "Some of these results are doubtful; see the notes after them.", "structure": {"cell": {"a": 4.524, "c": 8.032}, "sites": [["K", "1a", 0, 0, 0], ["Na", "1b", 0, 0, 0.5], ["Ag", "2d", "1/3", "2/3", 0.2993], ["Se", "2d", "1/3", "2/3", 0.727]], "relaxed_in": "r²SCAN+rVV10", "starting_structure": "a calculated one from the Alexandria database"}, "values": {"refractive_index_at_long_wavelengths": 2.58, "electronic_permittivity": 6.68, "refractive_index_at_589_nm": 2.68, "refractive_index_at_589_nm_by_polarisation": {"across c": 2.83, "along c": 2.39}, "birefringence_at_long_wavelengths": 0.527, "birefringence_at_589_nm": 0.447, "abbe_number": null, "onset_of_direct_absorption_at_1_per_μm_eV": 1.01, "onset_above_band_gap_eV": 0.01, "onset_of_direct_absorption_at_10_per_μm_eV": 2.25, "direct_absorption_at_589_nm_per_μm": 8.2, "efficiency_of_an_ideal_solar_cell_0.5_μm_thick_by_direct_absorption_percent": 30.7}, "ground_state": {"method": "r²SCAN+rVV10", "program": "dft", "energy_above_hull_meV_per_atom": 23, "magnetic_order": "none"}, "notes_on_the_results": {"notes": ["Every transition is moved up by 0.50 eV, which makes the least direct gap 0.99 eV, as in HSE06. That is also its band gap.", "The transition across r²SCAN+rVV10's least direct gap, at Γ, is allowed: its Kane energy 2|p|²/m is 4.94 eV, as a mean over polarisations (7.4 across c and 0.00 along c). That is summed over the 2 transitions within about 0.03 eV of the lowest.", "Some polarisation reaches 1 per μm at 1.00 eV, and at 2.18 eV all of them do, a spread of 1.18 eV. By axis, it is first reached at 1.00 eV across c and 2.18 eV along c.", "Up to 8 eV, the mean ε₂, smoothed by 0.1 eV, has peaks of 3.1 at 2.4 eV and 8.7 at 5.2 eV.", "Light of 589 nm lies above the direct gap, so the index there is the real part of a complex one, which we haven't tested and which can change fast with the wavelength. The mean index doesn't rise from 656 nm to 486, where it is 2.64 and 2.52, so it has no Abbe number.", "Sunlight (AM1.5G) offers 48.5 mA/cm² above the band gap of 0.99 eV, of which a film 500 nm thick on a mirror, with no reflection at its front, absorbs 47.3. With only the radiative loss of a perfect absorber with that gap, a film's efficiency would be 30.7%. That is as uncertain as the absorption near the edge.", "The shift exceeds the gap that it corrects, so the strength of the absorption near the edge is uncertain."]}, "run_times": {"this_property": ["HSE06 single point with band energies (6 atoms, 144 k-points, bands at 1 k-point): 31 s on 16 vCPUs (Intel Xeon).", "HSE06 single point (6 atoms, 144 k-points): 9 s on 16 vCPUs (AMD EPYC).", "r²SCAN+rVV10 single point with independent-particle optics (6 atoms, 288 k-points, 71 bands, k·p interpolation between the k-points): 76 s on 4 vCPUs (Intel Xeon).", "r²SCAN+rVV10 single point with independent-particle optics (6 atoms, 288 k-points, 1 k-point for the optics, 9 empty bands): 43 s on 4 vCPUs (Intel Xeon).", "Together these used 19 vCPU-minutes."]}}